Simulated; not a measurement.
{"material": "amorphous SiO₂/largely crystalline HfO₂ with an oxide layer of 75% Ge and 25% Mg", "family": "dipole layers between amorphous silica and largely crystalline hafnia", "design": {"dopant": "Mg", "codopant": "Ge", "share": 75}, "added_cations_1e14_per_cm2": {"Ge": 5.44, "Mg": 1.81}, "method": "Learned potentials made this structure. NEP89 quenched the two films, and PET-MAD relaxed them, and then, with every mass set to 25 u, melted the middle of the stack at 5000 K, held it at 3200 K for 4.5 ps, cooled it to 1400 K in 9 ps and then to 100 K, and relaxed it. r²SCAN at 500 eV (PAW, Γ point, dipole correction) then relaxed it for up to 12 steps, towards 0.12 eV/Å. Atoms tagged 0 stayed where the potentials put them, and those tagged 2 moved as one body. The undoped stacks' and crystalline oxides' values were calculated beforehand in the DFT code, with the same PAW files. A threshold shift is the vacuum step of a blank, which is the same stack with a layer of HfO₂, less this stack's.", "check_against_measurements": "This method missed its check: for six elements, differences between mean shifts were 0.32 V off, where 0.25 was allowed and predicting no change gives 0.44. That supports a large change's direction, and not its size. The other quantities are unchecked. No measured shift was compared for Ge.", "limits": "There is no silicon channel, gate metal or fixed charge, and the layer was put at the interface by hand. The potentials have no explicit long-range electrostatics. PET-MAD's energies favour large dipoles more than r²SCAN's do, so it probably exaggerates differences between layers. The slab's free faces can set its gap. The melt's height is fixed by an assumed volume for each oxide, which the added thickness mostly repeats.", "note": "This is one small glass. Its step scatters from glass to glass by 0.6 to 1.2 V, depending on the layer, so only the mean of many is a prediction. A state's shares are as the DFT code divides it among the atoms, and another division would give other shares.", "zero_of_the_shifts": "The blank only adds HfO₂ to HfO₂, which should shift nothing, yet its vacuum step lies 0.26 ± 0.05 V from that of the stack with no layer, for an unknown cause. So the zero of these shifts is unsure by about that much, and those from the blank were mostly more negative than the measured ones. This layer's mean shift is negative from the blank and positive from the stack with no layer, so the calculation doesn't show which way it moves a threshold.", "threshold_shift_of_all_cells_V": {"mean": -0.193, "standard_error": 0.07, "cells": 127, "mean_from_the_stack_with_no_layer": 0.063}, "r2SCAN": {"vacuum_step_hafnia_less_silica_eV": -1.417, "slab_gap_eV": 3.968, "highest_filled_state_shares": {"O": 0.93, "Si": 0.0, "Hf": 0.05, "Ge": 0.0, "Mg": 0.01}, "lowest_empty_state_shares": {"O": 0.46, "Si": 0.0, "Hf": 0.48, "Ge": 0.05, "Mg": 0.0}, "threshold_shift_V": -0.011, "largest_force_left_eV_per_angstrom": 0.034, "dopants": {"Ge": {"effective_coordination_number": 4.17, "oxygen_bond_angstrom": 1.771, "share_of_its_oxygens_on_Si": 0.28, "share_of_its_oxygens_on_Hf": 0.68}, "Mg": {"effective_coordination_number": 4.32, "oxygen_bond_angstrom": 1.978, "share_of_its_oxygens_on_Si": 0.43, "share_of_its_oxygens_on_Hf": 0.57}}, "Si_O_Si_bridges": 43, "oxygens_on_one_Si": 10, "O_O_bonds": 0}, "structure_from_the_learned_potentials": {"cell_angstrom": [10.5, 10.5, 29.0], "elements": "O Si Si Si O O O Si O O O Si Si O Si O Si Si Si O Si O O Si O O O Si Si O O O O O Si O O Si O O Si O O O O Si O O Si O O O O Si O Si O O O Si Si O O Si O O O O O O O O O O O O O O O Hf O O O Hf O O O Hf O O Hf O Hf O O O O Hf O O O Hf O O Hf O O Hf Hf Hf O O O Hf O Hf O O O O O Hf Hf Hf Hf O O O Hf Hf O O Hf O O O Hf Hf Hf O Hf O O O O O Ge O O Mg O O Ge Ge Ge O O O Ge O O O O O Ge Mg", "tags": "0011110000011011100100011010011000111010011111001101010011111000110111101221211111121212122121112112222112212112212122121212211112221222112122211111111111111111111111", "positions_angstrom": [[3.377, 3.662, 5.951], [4.443, 4.417, 6.935], [7.266, 6.715, 9.045], [2.962, 0.208, 11.779], [7.064, 6.169, 13.37], [4.201, 7.371, 12.387], [4.053, 10.207, 8.4], [3.452, 9.07, 7.397], [10.32, 10.194, 5.764], [0.429, 7.787, 7.048], [9.6, 4.135, 7.262], [4.991, 8.757, 12.291], [4.888, 10.477, 9.756], [0.727, 4.237, 5.307], [5.526, 2.918, 12.388], [3.862, 0.884, 10.633], [1.051, 8.364, 11.221], [1.226, 7.245, 8.396], [0.24, 4.218, 8.381], [1.615, 7.084, 12.024], [5.361, 7.169, 6.879], [0.87, 9.965, 8.219], [9.397, 2.346, 5.274], [7.748, 6.154, 11.906], [0.761, 1.35, 10.023], [4.699, 8.564, 6.493], [8.209, 2.304, 10.884], [9.644, 3.925, 5.676], [10.428, 0.563, 8.894], [2.277, 9.41, 11.148], [9.101, 10.379, 9.458], [4.219, 6.012, 6.812], [7.773, 5.666, 7.907], [6.551, 6.678, 5.887], [1.317, 2.317, 11.198], [5.03, 3.613, 10.986], [9.992, 3.855, 9.73], [0.819, 9.331, 6.719], [4.285, 3.034, 13.452], [2.749, 7.837, 8.234], [1.814, 3.294, 6.154], [8.362, 7.889, 9.214], [2.005, 1.351, 12.329], [3.976, 10.017, 12.946], [6.822, 3.373, 13.201], [3.045, 6.312, 11.965], [6.019, 4.172, 6.542], [0.948, 5.666, 8.492], [7.203, 1.026, 10.964], [6.318, 0.734, 9.597], [9.992, 1.498, 7.641], [10.245, 9.201, 11.673], [1.41, 1.772, 5.743], [3.76, 4.116, 10.071], [2.364, 9.515, 6.268], [7.235, 5.285, 6.397], [2.957, 5.185, 13.088], [2.403, 3.318, 10.525], [0.616, 7.829, 9.769], [9.288, 3.511, 11.144], [3.83, 4.408, 14.214], [4.112, 3.984, 8.46], [5.928, 7.349, 8.407], [10.37, 1.303, 6.06], [6.898, 6.053, 10.494], [0.077, 2.992, 11.994], [1.483, 3.366, 7.752], [8.395, 7.65, 11.824], [5.168, 9.173, 10.738], [8.759, 4.874, 11.812], [3.422, 5.666, 10.515], [8.346, 4.826, 5.281], [9.283, 3.554, 17.916], [3.353, 5.326, 21.909], [10.352, 0.075, 21.906], [9.68, 9.268, 19.018], [6.852, 7.853, 21.718], [5.057, 6.013, 20.146], [0.97, 1.714, 17.355], [3.377, 10.068, 19.708], [9.369, 1.221, 19.885], [2.764, 4.02, 15.41], [5.496, 0.941, 15.081], [10.353, 3.852, 23.294], [2.534, 0.471, 15.101], [8.601, 2.558, 23.666], [7.036, 5.438, 18.628], [1.602, 1.189, 22.188], [7.569, 5.972, 15.968], [5.102, 7.811, 23.674], [3.353, 3.851, 23.291], [6.912, 2.598, 18.696], [5.104, 1.188, 22.188], [7.529, 8.699, 15.507], [1.517, 1.098, 19.992], [3.125, 5.713, 17.714], [3.351, 2.6, 21.705], [8.488, 9.399, 17.229], [4.834, 0.701, 20.106], [1.606, 4.998, 23.725], [3.352, 0.073, 21.903], [8.602, 6.444, 22.206], [1.602, 2.558, 23.659], [5.312, 7.075, 16.975], [3.429, 7.971, 17.107], [8.603, 10.255, 23.722], [10.353, 5.328, 21.913], [6.003, 7.273, 18.814], [10.352, 9.108, 23.301], [0.266, 2.564, 18.996], [8.533, 0.426, 14.004], [5.102, 2.557, 23.66], [10.345, 2.604, 21.707], [6.179, 7.223, 15.076], [5.103, 4.997, 23.724], [0.332, 7.535, 19.309], [10.344, 7.855, 21.72], [8.6, 7.812, 23.68], [7.486, 3.062, 15.805], [6.851, 2.601, 21.706], [0.293, 9.688, 16.269], [8.602, 1.191, 22.191], [6.295, 3.979, 19.885], [5.105, 6.44, 22.202], [6.854, 3.85, 23.294], [8.473, 0.834, 17.121], [4.23, 8.356, 18.974], [9.449, 7.516, 17.19], [0.407, 7.663, 15.8], [3.353, 9.106, 23.298], [6.854, 5.326, 21.91], [1.604, 10.254, 23.719], [8.81, 5.585, 17.55], [5.101, 10.253, 23.72], [1.6, 7.812, 23.672], [8.604, 4.999, 23.726], [8.362, 9.128, 13.559], [3.141, 4.991, 19.63], [6.853, 9.106, 23.3], [1.759, 6.434, 20.157], [1.603, 6.441, 22.202], [6.853, 0.073, 21.906], [3.35, 7.851, 21.717], [9.365, 6.189, 19.422], [2.356, 6.912, 15.484], [2.891, 10.072, 17.621], [0.08, 10.387, 20.008], [4.365, 8.776, 15.422], [5.046, 5.314, 14.779], [7.158, 1.678, 14.394], [9.901, 8.019, 14.22], [0.34, 5.499, 16.443], [7.939, 2.443, 17.334], [4.196, 10.44, 14.856], [2.09, 5.328, 16.328], [7.758, 10.076, 11.519], [7.117, 8.807, 18.453], [6.032, 1.373, 12.072], [8.818, 8.966, 10.527], [1.501, 7.788, 17.714], [1.546, 3.912, 19.335], [6.2, 8.677, 13.334], [4.512, 3.577, 19.461], [1.425, 9.192, 20.163], [1.604, 0.306, 16.592], [6.991, 4.568, 14.677]]}, "structure_after_r2SCAN": {"cell_angstrom": [10.5, 10.5, 29.0], "elements": "O Si Si Si O O O Si O O O Si Si O Si O Si Si Si O Si O O Si O O O Si Si O O O O O Si O O Si O O Si O O O O Si O O Si O O O O Si O Si O O O Si Si O O Si O O O O O O O O O O O O O O O Hf O O O Hf O O O Hf O O Hf O Hf O O O O Hf O O O Hf O O Hf O O Hf Hf Hf O O O Hf O Hf O O O O O Hf Hf Hf Hf O O O Hf Hf O O Hf O O O Hf Hf Hf O Hf O O O O O Ge O O Mg O O Ge Ge Ge O O O Ge O O O O O Ge Mg", "tags": "0011110000011011100100011010011000111010011111001101010011111000110111101221211111121212122121112112222112212112212122121212211112221222112122211111111111111111111111", "positions_angstrom": [[3.377, 3.662, 5.951], [4.443, 4.417, 6.935], [7.263, 6.71, 9.04], [2.975, 0.182, 11.776], [7.077, 6.129, 13.345], [4.191, 7.339, 12.39], [4.053, 10.207, 8.4], [3.452, 9.07, 7.397], [10.32, 10.194, 5.764], [0.429, 7.787, 7.048], [9.6, 4.135, 7.262], [4.988, 8.719, 12.272], [4.899, 10.448, 9.751], [0.727, 4.237, 5.307], [5.546, 2.865, 12.353], [3.878, 0.856, 10.635], [1.057, 8.34, 11.223], [1.226, 7.245, 8.396], [0.24, 4.218, 8.381], [1.615, 7.04, 12.0], [5.361, 7.169, 6.879], [0.87, 9.965, 8.219], [9.397, 2.346, 5.274], [7.762, 6.116, 11.885], [0.772, 1.342, 10.015], [4.699, 8.564, 6.493], [8.236, 2.252, 10.859], [9.644, 3.925, 5.676], [10.428, 0.563, 8.894], [2.283, 9.384, 11.154], [9.115, 10.364, 9.468], [4.219, 6.012, 6.812], [7.773, 5.666, 7.907], [6.551, 6.678, 5.887], [1.332, 2.295, 11.197], [5.045, 3.565, 10.958], [9.991, 3.839, 9.72], [0.819, 9.331, 6.719], [4.306, 2.959, 13.419], [2.749, 7.837, 8.234], [1.814, 3.294, 6.154], [8.36, 7.882, 9.198], [2.017, 1.323, 12.322], [3.994, 9.986, 12.932], [6.843, 3.333, 13.152], [3.048, 6.273, 11.955], [6.019, 4.172, 6.542], [0.948, 5.666, 8.492], [7.226, 0.976, 10.934], [6.33, 0.696, 9.576], [9.992, 1.498, 7.641], [10.254, 9.181, 11.672], [1.41, 1.772, 5.743], [3.769, 4.092, 10.067], [2.364, 9.515, 6.268], [7.235, 5.285, 6.397], [2.967, 5.118, 13.05], [2.414, 3.296, 10.524], [0.608, 7.828, 9.766], [9.298, 3.471, 11.13], [3.836, 4.333, 14.175], [4.112, 3.984, 8.46], [5.928, 7.349, 8.407], [10.37, 1.303, 6.06], [6.902, 6.034, 10.482], [0.088, 2.97, 11.983], [1.483, 3.366, 7.752], [8.439, 7.595, 11.798], [5.165, 9.133, 10.719], [8.761, 4.83, 11.796], [3.44, 5.642, 10.505], [8.346, 4.826, 5.281], [9.278, 3.464, 17.861], [3.328, 5.222, 21.837], [10.327, -0.029, 21.834], [9.69, 9.196, 18.931], [6.827, 7.749, 21.646], [5.036, 5.91, 20.078], [0.948, 1.614, 17.313], [3.368, 9.962, 19.661], [9.34, 1.122, 19.831], [2.771, 3.94, 15.365], [5.588, 0.846, 15.054], [10.328, 3.748, 23.222], [2.605, 0.494, 15.088], [8.576, 2.454, 23.594], [7.025, 5.347, 18.567], [1.578, 1.085, 22.116], [7.567, 5.904, 15.937], [5.077, 7.707, 23.602], [3.328, 3.746, 23.219], [6.908, 2.514, 18.626], [5.079, 1.084, 22.116], [7.539, 8.617, 15.453], [1.5, 1.004, 19.932], [3.124, 5.616, 17.667], [3.326, 2.495, 21.633], [8.478, 9.3, 17.176], [4.831, 0.584, 20.046], [1.581, 4.894, 23.653], [3.328, -0.032, 21.831], [8.578, 6.34, 22.134], [1.577, 2.454, 23.587], [5.305, 6.991, 16.927], [3.431, 7.898, 17.058], [8.578, 10.151, 23.65], [10.328, 5.224, 21.841], [5.994, 7.171, 18.761], [10.327, 9.004, 23.229], [0.245, 2.466, 18.946], [8.595, 0.362, 13.962], [5.078, 2.453, 23.588], [10.32, 2.499, 21.635], [6.178, 7.155, 15.04], [5.078, 4.893, 23.652], [0.327, 7.454, 19.238], [10.319, 7.751, 21.648], [8.575, 7.708, 23.608], [7.527, 2.989, 15.742], [6.826, 2.497, 21.634], [0.356, 9.592, 16.165], [8.577, 1.087, 22.119], [6.275, 3.883, 19.811], [5.08, 6.336, 22.13], [6.829, 3.746, 23.222], [8.474, 0.738, 17.056], [4.237, 8.266, 18.922], [9.461, 7.427, 17.139], [0.415, 7.568, 15.743], [3.328, 9.002, 23.226], [6.83, 5.222, 21.838], [1.579, 10.149, 23.647], [8.804, 5.497, 17.504], [5.077, 10.149, 23.648], [1.575, 7.708, 23.6], [8.58, 4.895, 23.654], [8.376, 9.073, 13.528], [3.124, 4.887, 19.57], [6.828, 9.002, 23.228], [1.73, 6.326, 20.087], [1.578, 6.337, 22.13], [6.829, -0.031, 21.834], [3.325, 7.747, 21.645], [9.336, 6.118, 19.381], [2.366, 6.823, 15.43], [2.89, 9.983, 17.574], [0.07, 10.3, 19.946], [4.358, 8.728, 15.381], [5.053, 5.238, 14.728], [7.216, 1.62, 14.328], [9.906, 7.941, 14.176], [0.343, 5.396, 16.413], [7.945, 2.348, 17.271], [4.24, 10.403, 14.844], [2.089, 5.245, 16.282], [7.754, 10.02, 11.493], [7.13, 8.685, 18.394], [6.063, 1.324, 12.048], [8.844, 8.933, 10.517], [1.509, 7.694, 17.658], [1.535, 3.802, 19.282], [6.209, 8.628, 13.293], [4.497, 3.47, 19.403], [1.406, 9.096, 20.115], [1.627, 0.237, 16.536], [7.002, 4.506, 14.644]]}, "run_times": ["melt and quench of 2 cells with the learned potential PET-MAD, 64 runs (166 atoms): 1,960 to 6,501 s each on 4 vCPUs (AMD EPYC, Intel Xeon).", "r²SCAN relaxation, 128 runs (166 atoms): 92 to 930 s each on 16 vCPUs (AMD EPYC, Intel Xeon).", "HSE06 single point, 4 runs (166 atoms): 463 to 975 s each on 16 vCPUs (AMD EPYC, Intel Xeon)."]}